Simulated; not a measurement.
{"formula": "KNaB12H12", "space_group": "P1", "property": "refractive index and optical absorption", "method": {"name": "r²SCAN by independent particles, moved to HSE06's gap, without excitons, local fields, phonons or spin–orbit coupling", "program": "dft", "known_error": "In our tests on 54 crystals with direct gaps over 1.2 eV, it missed the refractive index measured below the gap by 3% on average, while Abbe numbers were about a quarter too high, and absorption near the edge was often only half the measured."}, "notes": ["The onsets share the error of HSE06's gap. In our tests on 19 crystals other than halides to which it gave over 6 eV, HSE06 missed the measured gap, mostly an edge of absorption, by 0.65 eV on average, and was usually too narrow.", "The remaining notes are on the crystal's structure and ground state.", "The gap in r²SCAN is typically 20 to 30% too narrow, by our tests."], "caution": "The crystal's structure or ground state is in some doubt; see the notes after the results.", "values": {"refractive_index_at_long_wavelengths": 1.75, "electronic_permittivity": 3.05, "refractive_index_at_589_nm": 1.77, "birefringence_at_long_wavelengths": 0.007, "birefringence_at_589_nm": 0.008, "abbe_number": 42, "onset_of_direct_absorption_at_1_per_μm_eV": 7.2, "onset_above_band_gap_eV": 0.72, "onset_of_direct_absorption_at_10_per_μm_eV": 7.62, "direct_absorption_at_589_nm_per_μm": 0, "efficiency_of_an_ideal_solar_cell_0.5_μm_thick_by_direct_absorption_percent": 0.0}, "structure": {"cell": {"a": 7.023, "b": 7.057, "c": 11.754, "alpha": 88.26, "beta": 87.23, "gamma": 64.14}, "sites": [["K", "1a", 0.012, 0.0078, -0.0119], ["K", "1a", -0.1105, 0.8923, 0.4697], ["Na", "1a", 0.2668, 0.2159, 0.6867], ["Na", "1a", 0.5696, 0.5852, 0.1997], ["B", "1a", 0.0279, 0.4014, 0.2831], ["B", "1a", 0.0887, 0.1393, 0.2457], ["B", "1a", 0.1642, 0.2993, 0.1514], ["B", "1a", 0.1197, 0.1988, 0.3871], ["B", "1a", 0.2417, 0.4562, 0.2351], ["B", "1a", 0.2149, 0.3941, 0.3809], ["B", "1a", 0.4251, 0.7616, 0.6997], ["B", "1a", 0.3419, 0.0319, 0.1757], ["B", "1a", 0.4198, 0.6091, 0.8224], ["B", "1a", 0.3148, 0.9691, 0.3214], ["B", "1a", 0.4383, 0.2267, 0.1688], ["B", "1a", 0.4911, 0.8204, 0.8343], ["B", "1a", 0.528, 0.4846, 0.6893], ["B", "1a", 0.3913, 0.1273, 0.4045], ["B", "1a", 0.4676, 0.286, 0.3111], ["B", "1a", 0.6645, 0.6188, 0.6192], ["B", "1a", 0.6419, 0.8255, 0.7098], ["B", "1a", 0.5301, 0.0237, 0.2734], ["B", "1a", 0.6352, 0.5782, 0.9066], ["B", "1a", 0.6572, 0.3708, 0.8175], ["B", "1a", 0.7708, 0.7129, 0.8378], ["B", "1a", 0.807, 0.3775, 0.6927], ["B", "1a", 0.8774, 0.5892, 0.7048], ["B", "1a", 0.8735, 0.4362, 0.8263], ["H", "1a", -0.0458, 0.0867, 0.2231], ["H", "1a", 0.0836, 0.361, 0.0621], ["H", "1a", 0.0363, 0.3229, 0.8696], ["H", "1a", 0.0064, 0.1948, 0.4647], ["H", "1a", 0.2651, 0.8772, 0.6543], ["H", "1a", 0.2123, 0.6301, 0.2042], ["H", "1a", 0.2586, 0.6148, 0.8637], ["H", "1a", 0.1761, 0.5169, 0.4559], ["H", "1a", 0.3818, 0.9806, 0.8835], ["H", "1a", 0.445, 0.4058, 0.633], ["H", "1a", 0.388, 0.9042, 0.1017], ["H", "1a", 0.3409, 0.7971, 0.3534], ["H", "1a", 0.5509, 0.2367, 0.0913], ["H", "1a", 0.6745, 0.6324, 0.5178], ["H", "1a", 0.639, 0.9874, 0.6734], ["H", "1a", 0.4691, 0.0676, 0.4946], ["H", "1a", 0.6616, 0.2097, 0.855], ["H", "1a", 0.6283, 0.5607, 0.0081], ["H", "1a", 0.6027, 0.335, 0.3373], ["H", "1a", 0.7084, 0.8897, 0.268], ["H", "1a", 0.857, 0.7921, 0.8903], ["H", "1a", 0.9199, 0.218, 0.6447], ["H", "1a", 0.8519, 0.5382, 0.2908], ["H", "1a", 1.0393, 0.5847, 0.6642]], "relaxed_in": "r²SCAN", "starting_structure": "a calculated one from the Open Quantum Materials Database"}, "ground_state": {"method": "r²SCAN", "program": "dft", "energy_above_hull_meV_per_atom": 8, "magnetic_order": "none"}, "notes_on_the_results": {"notes": ["Every transition is moved up by 0.69 eV, which makes the least direct gap 6.52 eV, as in HSE06. The band gap in HSE06 is 6.48 eV, and without phonons nothing is absorbed between the two.", "The transition across r²SCAN's least direct gap, at Γ, is forbidden or nearly so: its Kane energy 2|p|²/m is under 0.01 eV. The first transition at that point whose mean Kane energy is 1 eV or more lies 1.45 eV higher.", "Direct absorption that is under 1 per μm, but can still matter in a thick piece, begins at the least direct gap of 6.52 eV.", "Some polarisation reaches 1 per μm at 7.16 eV, and at 7.27 eV all of them do, a spread of 0.11 eV. The first polarisation lies at 49° from c and the last at 29° from b, 89° apart.", "Up to 14 eV, the mean ε₂, smoothed by 0.1 eV, has peaks of 10 at 8.3 eV and 5.4 at 10.5 eV.", "The remaining notes are on the crystal's structure and ground state.", "The crystal's relaxation moved far from the starting structure."]}, "run_times": {"this_property": ["HSE06 single point with band energies (52 atoms, 12 k-points, bands at 8 k-points): 56 s on 16 vCPUs (Intel Xeon).", "r²SCAN single point with independent-particle optics (52 atoms, 32 k-points, 200 bands, k·p interpolation between the k-points): 95 s on 16 vCPUs (Intel Xeon).", "r²SCAN single point with independent-particle optics (52 atoms, 32 k-points, 1 k-point for the optics, 92 empty bands): 50 s on 16 vCPUs (Intel Xeon).", "Together these used 54 vCPU-minutes."]}}